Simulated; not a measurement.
{"formula": "LaPtCu4", "space_group": "F-43m", "property": "relaxed structure and formation energy", "method": {"name": "r²SCAN", "program": "our DFT code", "known_error": "On alloys and other crystals with few anions or none in our tests, it missed measured formation enthalpies by 0.05 eV per atom and volumes by 1.5% on average. Its competing phases and elements may have used any of our builds. Put on one zero, their energies agreed within 0.13 meV per atom in nine of ten, but about one magnetic run in fifty ended in another state."}, "notes": ["A learned potential took the relaxation's first steps, and DFT finished it. No distortion of lower symmetry was looked for, except any that an order of spins or orbitals brings, so the crystal may be unstable against one.", "The values with spin–orbit coupling rest on a further run, with no atom moved. All the others leave it out. In our tests on six compounds, our DFT code and VASP differed by 0.01 eV per atom on average in the coupling's effect on the formation energy.", "The hull is built from a list of measured and predicted phases of these elements, in the same method. Most of those were relaxed by a learned potential and then loosely by DFT, which in a few left the potential's cell as it was.", "In our tests the cohesive energies of 22 transition metals missed by 0.4 eV per atom on average, and a compound carries its elements' errors in proportion.", "The states at the Fermi level are averaged over about 0.1 eV.", "The formation energy is relative to double hcp La, fcc Pt and fcc Cu.", "Our list of phases has no other structure of this formula, so none was compared."], "structure": {"cell": {"a": 7.161}, "sites": [["La", "4a", 0, 0, 0], ["Pt", "4c", 0.25, 0.25, 0.25], ["Cu", "16e", 0.6233, 0.6233, 0.6233]], "relaxed_in": "r²SCAN", "before_relaxation": {"source": "a calculated one from the Alexandria database", "space_group": "F-43m", "cell": {"a": 7.222}, "sites": [["La", "4a", 0, 0, 0], ["Pt", "4c", 0.25, 0.25, 0.25], ["Cu", "16e", 0.6235, 0.6235, 0.6235]]}}, "values": {"formation_energy_eV_per_atom": -0.313, "energy_above_hull_meV_per_atom": 112, "cohesive_energy_eV_per_atom": 4.51, "band_gap_eV": 0.0, "states_at_fermi_level_per_eV_per_atom": 0.6, "unenhanced_sommerfeld_coefficient_mJ_per_K2_per_mol_of_atoms": 1.41, "density_g_per_cm3": 10.64, "volume_Å3_per_atom": 15.3, "magnetic_order": "none", "formation_energy_with_spin_orbit_eV_per_atom": -0.3, "band_gap_with_spin_orbit_eV": 0.0, "states_at_fermi_level_with_spin_orbit_per_eV_per_atom": 0.58, "dimensions_of_bonding": 3, "is_polar": false, "nearest_neighbours_Å": {"Cu–Cu": 2.5, "La–Cu": 2.97, "Pt–Cu": 2.97}, "neighbours": {"La": "12 Cu at 2.97 Å and 4 Pt at 3.10 Å", "Pt": "12 Cu at 2.97 Å and 4 La at 3.10 Å", "Cu": "6 Cu (3 at 2.50 and 3 at 2.57 Å), 3 Pt at 2.97 Å and 3 La at 2.97 Å [icosahedron]"}, "lowest_mixture_of_other_formulas": [{"formula": "Cu", "share_of_atoms": 0.667}, {"formula": "LaPt", "space_group": "Cmcm", "share_of_atoms": 0.333, "formation_energy_eV_per_atom": -1.273, "structure_is_from": "the Materials Project"}], "energy_above_that_mixture_meV_per_atom": 112}, "notes_on_the_results": {"notes": ["No lower state came from starting with parallel spins."]}, "run_times": {"relaxation_and_ground_state": ["The learned potential PET-MAD, first guess at the structure, which DFT may not use (6 atoms): 9 s on 4 vCPUs (AMD EPYC).", "Our DFT code, r²SCAN single point, 5 runs (6 atoms): from 5 s (7×7×7 k-mesh, light settings) to 11 s (1,024 k-points) on 4 vCPUs (Intel Xeon), summing to 44 s.", "Our DFT code, r²SCAN relaxation (6 atoms, 432 k-points, 4 steps): 11 s on 4 vCPUs (Intel Xeon).", "Our DFT code, r²SCAN single point with band energies (6 atoms, 8×8×8 k-mesh, bands at 96 k-points): 12 s on 4 vCPUs (Intel Xeon).", "Our DFT code, r²SCAN single point with density of states (6 atoms, 6×6×6 k-mesh, 12×12×12 k-mesh for the density of states): 11 s on 4 vCPUs (Intel Xeon).", "Our DFT code, r²SCAN+SOC single point with density of states (6 atoms, 6×6×6 k-mesh, 12×12×12 k-mesh for the density of states): 15 s on 16 vCPUs (Intel Xeon).", "Together these used 9.8 vCPU-minutes."]}}